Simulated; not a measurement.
{"material": "amorphous Hf₅₆Zr₂₀La₁₉Y₅ oxide", "family": "amorphous high-κ oxides", "design": {"base": "Hf", "second": "Y", "second_percent": 5, "third": "Zr", "third_percent": 20, "fourth": "La", "fourth_percent": 19, "nitrogen": 0}, "nominal_atomic_percent": {"Hf": 19.44, "La": 6.6, "O": 65.28, "Y": 1.74, "Zr": 6.94}, "method": "One cell of this glass, which learned potentials quenched from the melt and DFT then relaxed. One cell's values scatter about the glass's. Springs kept the hot anions from pairing. So fast a quench leaves more disorder than a real glass has, and the composition may really crystallise or unmix. VASP then calculated the cells in r²SCAN+rVV10 at one k-point, without spin. A cell counts as relaxed if no force is over 0.15 eV/Å. A learned potential proposes how the ions follow a strain or a field, and directions in which it slides are pinned. That can leave one cell's modulus a fifth too high. The moduli are Voigt's averages, an upper bound. Neighbours are counted within 1.32 times the cation's usual distance to its three nearest anions, and their means are over the cations. The mean bond length averages each kind of bond's median. The formation energy is from the elements' crystals and molecules, whose runs had their own cutoff and k-meshes, with no correction. The electrons' responses are plain r²SCAN's. The spectrum is of independent electrons on a finer mesh, with the empty bands raised by HSE06's shift. Tauc's line is fitted where α is 30,000 to 200,000 per cm, and no gap is given where it ends well below the cells' lowest transitions. The index is at 633 nm, from ε∞ in a finite field, with that spectrum's dispersion.", "check_against_measurements": {"summary": "Against measurements on dense films and bulk glasses of oxides and oxynitrides, this method's mean error, and its root-mean-square error in a change, were: density 1% low and 5% (45 cases); Young's modulus 18% low and 21% (29 cases); index 1% high and 3% (34 cases); dielectric constant κ 3% low and 37% (76 cases); Tauc gap 13% low and 23% (31 cases, and 1 with no value). Over amorphous materials of all sorts, they were 1% high and 2% for 50 bond lengths, and 1% high and 13% for 53 coordination numbers. No formation energy or thermal conductivity was compared.", "properties": {"density": {"bar": "met", "least_change_taken_as_resolved": "12%"}, "Young's modulus": {"bar": "missed, with an error in a change of 21% (23% among films), against a bar of 11% and 64% for predicting no change", "least_change_taken_as_resolved": "26%"}, "refractive index": {"bar": "missed, with an error in a change of 4.1% among films, against a bar of 3.5% and 19% for predicting no change", "least_change_taken_as_resolved": "7%"}, "dielectric constant κ": {"bar": "missed, with an error in a change of 37% (45% among films), against a bar of 15% and 90% for predicting no change", "least_change_taken_as_resolved": "57%"}, "Tauc gap": {"bar": "missed, with an error in a change of 23%, against a bar of 9% and 39% for predicting no change", "least_change_taken_as_resolved": "26%"}, "mean bond length": {"bar": "missed, with an error in a change of 2.7% among films, against a bar of 2% and 22% for predicting no change", "least_change_taken_as_resolved": "4%"}, "mean coordination number": {"bar": "missed, with an error in a change of 13% (15% among films), against a bar of 10% and 69% for predicting no change", "least_change_taken_as_resolved": "17%"}}}, "atoms_in_the_cell": {"Hf": 19, "La": 6, "O": 64, "Y": 2, "Zr": 7}, "density_g_per_cm3": 8.026, "youngs_modulus_gpa": 141.883, "mean_coordination": 6.647, "mean_bond_length_angstrom": 2.21, "formation_energy_ev_per_atom": -3.766, "static_dielectric_constant": 21.504, "refractive_index": 2.12, "tauc_gap_ev": 5.307, "bulk_modulus_gpa": 137.49, "shear_modulus_gpa": 53.42, "electronic_dielectric_constant": 4.363, "hse06_gap_between_levels_at_gamma_ev": 5.367, "failures": [], "structure_from_the_learned_potential": {"cubic_cell_side_angstrom": 10.807, "positions_angstrom": {"Hf": [[3.601, 1.065, 1.161], [6.592, 1.638, 10.257], [7.958, 6.537, 2.643], [0.115, 5.98, 10.498], [7.048, 0.831, 2.93], [4.152, 9.948, 9.241], [1.901, 8.88, 1.352], [2.577, 8.978, 6.46], [0.785, 4.057, 7.254], [9.134, 3.202, 1.869], [3.412, 3.605, 9.829], [2.69, 1.613, 6.928], [6.86, 6.3, 6.381], [7.588, 5.818, 10.48], [4.045, 0.091, 4.168], [0.936, 9.775, 9.313], [3.024, 5.927, 1.325], [5.248, 8.64, 1.183], [4.412, 4.28, 6.597]], "La": [[2.08, 3.59, 3.858], [8.846, 9.297, 0.868], [5.568, 3.804, 2.365], [8.226, 9.283, 5.022], [0.237, 0.447, 3.414], [0.303, 7.0, 4.04]], "O": [[4.144, 8.927, 4.939], [7.423, 2.024, 1.219], [6.566, 9.82, 2.097], [10.021, 3.127, 8.256], [7.031, 8.179, 6.846], [8.602, 5.199, 6.494], [5.646, 8.561, 9.772], [2.53, 3.672, 6.19], [4.848, 2.575, 0.13], [7.618, 10.662, 10.144], [1.845, 2.879, 8.581], [3.485, 7.796, 0.186], [9.221, 6.723, 0.701], [7.713, 2.866, 3.579], [6.838, 7.353, 1.013], [9.716, 7.628, 5.895], [1.97, 5.0, 10.581], [8.554, 2.433, 6.185], [8.016, 10.67, 7.02], [2.361, 5.934, 3.371], [0.604, 5.757, 8.23], [0.748, 8.911, 7.421], [4.832, 6.328, 6.405], [1.225, 9.057, 3.19], [6.864, 6.578, 4.365], [0.23, 4.663, 5.384], [6.467, 6.168, 8.676], [7.489, 4.824, 1.528], [2.44, 10.79, 5.484], [3.616, 5.101, 8.32], [9.335, 5.235, 3.304], [0.285, 9.812, 0.62], [5.036, 1.448, 2.665], [7.382, 1.963, 8.452], [3.346, 4.025, 1.947], [3.712, 9.849, 2.149], [2.535, 1.224, 3.0], [0.49, 7.843, 9.704], [2.217, 7.249, 5.568], [9.094, 8.078, 3.069], [6.385, 3.983, 6.732], [10.183, 4.152, 0.418], [4.245, 1.751, 5.534], [10.539, 0.478, 8.911], [6.228, 0.195, 4.689], [10.435, 2.859, 3.508], [9.097, 5.725, 9.134], [5.464, 10.729, 7.999], [10.096, 1.614, 1.203], [7.286, 3.865, 9.965], [2.544, 10.272, 10.588], [2.555, 10.703, 8.087], [4.41, 4.672, 4.515], [4.624, 5.386, 10.75], [8.8, 10.761, 3.043], [0.724, 1.962, 6.337], [1.175, 6.939, 1.333], [4.521, 7.099, 2.476], [3.547, 8.285, 8.142], [4.304, 2.592, 8.03], [2.304, 2.185, 0.158], [5.057, 0.084, 0.024], [10.106, 10.646, 5.457], [8.902, 8.511, 8.964]], "Y": [[0.254, 2.314, 10.22], [6.296, 1.485, 6.59]], "Zr": [[4.553, 6.692, 9.14], [3.938, 6.796, 4.465], [9.2, 3.864, 4.862], [10.146, 7.348, 7.807], [8.111, 3.857, 8.103], [7.248, 9.497, 8.473], [9.801, 1.017, 7.011]]}}, "structure_relaxed_by_dft": {"cubic_cell_side_angstrom": 10.786, "positions_angstrom": {"Hf": [[3.585, 1.06, 1.156], [6.579, 1.638, 10.223], [7.92, 6.545, 2.637], [0.119, 5.98, 10.491], [7.031, 0.828, 2.927], [4.146, 9.931, 9.22], [1.902, 8.853, 1.347], [2.558, 8.956, 6.447], [0.804, 4.064, 7.241], [9.094, 3.198, 1.857], [3.407, 3.592, 9.809], [2.681, 1.606, 6.911], [6.838, 6.283, 6.37], [7.577, 5.798, 10.463], [4.037, 0.08, 4.158], [0.929, 9.777, 9.304], [3.026, 5.906, 1.321], [5.245, 8.643, 1.159], [4.41, 4.257, 6.577]], "La": [[2.084, 3.565, 3.853], [8.837, 9.286, 0.86], [5.559, 3.786, 2.381], [8.202, 9.255, 5.008], [0.234, 0.441, 3.403], [0.3, 6.973, 4.018]], "O": [[4.132, 8.902, 4.932], [7.377, 2.021, 1.225], [6.57, 9.786, 2.094], [10.013, 3.143, 8.233], [7.023, 8.158, 6.848], [8.586, 5.204, 6.475], [5.635, 8.535, 9.725], [2.531, 3.668, 6.171], [4.831, 2.54, 0.116], [7.594, 10.646, 10.129], [1.847, 2.87, 8.554], [3.478, 7.777, 0.178], [9.192, 6.714, 0.718], [7.692, 2.849, 3.585], [6.805, 7.325, 0.993], [9.718, 7.613, 5.885], [1.96, 4.987, 10.555], [8.539, 2.439, 6.173], [7.998, 10.657, 7.008], [2.367, 5.903, 3.354], [0.611, 5.759, 8.231], [0.744, 8.904, 7.421], [4.812, 6.31, 6.403], [1.239, 9.035, 3.191], [6.82, 6.622, 4.36], [0.237, 4.653, 5.373], [6.462, 6.125, 8.651], [7.472, 4.813, 1.538], [2.441, 10.772, 5.482], [3.599, 5.078, 8.294], [9.283, 5.244, 3.32], [0.299, 9.825, 0.645], [5.021, 1.43, 2.666], [7.388, 1.961, 8.425], [3.341, 3.991, 1.916], [3.71, 9.826, 2.157], [2.519, 1.217, 2.984], [0.492, 7.848, 9.715], [2.212, 7.226, 5.557], [9.073, 8.073, 3.062], [6.386, 3.977, 6.713], [10.163, 4.163, 0.435], [4.236, 1.765, 5.512], [10.517, 0.496, 8.893], [6.209, 0.176, 4.679], [10.418, 2.861, 3.475], [9.087, 5.719, 9.119], [5.464, 10.736, 8.004], [10.035, 1.611, 1.17], [7.299, 3.834, 9.966], [2.547, 10.255, 10.572], [2.553, 10.683, 8.077], [4.422, 4.65, 4.497], [4.606, 5.354, 10.714], [8.782, 10.749, 3.038], [0.73, 1.968, 6.319], [1.168, 6.917, 1.344], [4.508, 7.08, 2.458], [3.534, 8.269, 8.12], [4.308, 2.583, 8.012], [2.29, 2.177, 0.145], [5.051, 0.039, 0.05], [10.086, 10.626, 5.446], [8.891, 8.503, 8.975]], "Y": [[0.246, 2.33, 10.196], [6.293, 1.486, 6.569]], "Zr": [[4.538, 6.671, 9.102], [3.935, 6.78, 4.45], [9.186, 3.863, 4.85], [10.126, 7.334, 7.805], [8.102, 3.859, 8.085], [7.234, 9.477, 8.457], [9.779, 1.018, 6.996]]}}, "run_times": ["melt and quench on the learned potential PET-MAD-S 1.6 (with VASP's single points, to correct its pressure), 6 runs (98 to 101 atoms): 4,536 to 7,213 s each on 4 vCPUs (AMD EPYC, Intel Xeon).", "r²SCAN+rVV10 relaxation in VASP, 6 runs (98 to 101 atoms): 304 to 1,613 s each on 16 vCPUs (AMD EPYC, Intel Xeon).", "r²SCAN response to a field in VASP, 4 runs (98 to 101 atoms): 1,462 to 2,924 s each on 16 vCPUs (AMD EPYC, Intel Xeon).", "r²SCAN+rVV10 force constants in VASP, 4 runs (98 to 101 atoms): 642 to 1,042 s each on 16 vCPUs (AMD EPYC, Intel Xeon).", "r²SCAN+rVV10 elastic constants in VASP, 6 runs (98 to 101 atoms): 1,309 to 3,259 s each on 16 vCPUs (AMD EPYC, Intel Xeon).", "HSE06 levels in VASP, 4 runs (98 to 101 atoms): 225 to 571 s each on 16 vCPUs (AMD EPYC, Intel Xeon).", "r²SCAN optical spectrum in VASP, 4 runs (98 to 101 atoms): 940 to 1,260 s each on 16 vCPUs (AMD EPYC)."]}